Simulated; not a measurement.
{"formula": "PtSe", "space_group": "P4_2/mmc", "property": "surface energy and band edges", "of": {"face": "(1 0 2)", "terminations": ["PtSe2, with Pt at 1.21 Å beneath it as cut", "Pt, with PtSe2 at 1.21 Å beneath it as cut"]}, "method": {"name": "r²SCAN on a slab", "program": "dft"}, "notes": ["The cut breaks 11.2 Pt–Se (2.44 Å) bonds per nm², for the two new faces together.", "The slab's two sides differ, so its energy and stress are their means, and any pair of numbers is in the order of the terminations.", "The slab is bare and stoichiometric. A learned potential (PET-OMat) chose its cut.", "The values leave out spin–orbit coupling.", "The remaining notes are on the crystal's structure and ground state.", "The ground state's two gaps alone don't show whether spin–orbit coupling has inverted the bands."], "caution": "Some of these results are doubtful; see the notes after them.", "values": {"mean_surface_energy_J_per_m2": null, "ionisation_energy_eV": null, "electron_affinity_eV": null}, "structure": {"cell": {"a": 3.669, "c": 6.432}, "sites": [["Pt", "2c", 0, 0.5, 0], ["Se", "2e", 0, 0, 0.25]], "relaxed_in": "r²SCAN", "starting_structure": "a calculated one, made by putting other elements into a structure from the Materials Project or the Crystallography Open Database and relaxing it with the learned potential PET-OMat", "slab": {"atoms": 72, "thickness_A": 21.8, "surface_cell": {"a": 7.34, "b": 9.76, "gamma": 90.0}}}, "ground_state": {"method": "r²SCAN", "program": "dft", "energy_above_hull_meV_per_atom": 17, "magnetic_order": "none"}, "notes_on_the_results": {"notes": ["As cut, the slab seems to have an electric field inside, from a polar cut or from charge that passes between its sides, and it wasn't relaxed. Another termination of this face needn't have one. Such a field tilts a slab's levels, and makes its energy depend on its thickness. So its figures are unreliable, and none is given as a value.", "The remaining notes are on the crystal's structure and ground state.", "In r²SCAN, a gap as narrow as this crystal's is often half the real one, or less."], "on_the_method": {"known_error": "None applies, since it gives no value."}}, "run_times": {"this_property": ["The learned potential PET-OMat, first guess at the structure, which DFT may not use (4 atoms): 7 s on 4 vCPUs (Intel Xeon).", "The learned potential PET-OMat, screening and relaxations of candidate slabs, 3 runs (at most 128 atoms): from 34 s (1 face) to 3.2 min (12 faces) on 16 vCPUs, summing to 4.4 min.", "r²SCAN relaxation in a fixed cell, 8 runs (cell with vacuum): from 15 s (20 atoms, 18 k-points, 6 steps) to 2.1 min (72 atoms, 20 k-points, 3 steps) on 16 vCPUs (AMD EPYC), summing to 7.3 min.", "r²SCAN single point, 7 runs: from 9 s (4 atoms, 352 k-points) to 59 s (32 atoms, 12 k-points, cell with vacuum) on 4 vCPUs (AMD EPYC), summing to 3.1 min.", "r²SCAN single point, 12 runs: from 19 s (8 atoms, 1,296 k-points) to 3.8 min (72 atoms, 48 k-points, cell with vacuum) on 16 vCPUs (AMD EPYC), summing to 16 min.", "r²SCAN single point with band energies, 3 runs (cell with vacuum): from 38 s (28 atoms, 32 k-points, bands at 26 k-points) to 4.0 min (72 atoms, 48 k-points, bands at 14 k-points) on 16 vCPUs (AMD EPYC), summing to 6.7 min.", "r²SCAN single point with band energies (4 atoms, 216 k-points, bands at 1 k-point): 5 s on 4 vCPUs (AMD EPYC).", "HSE06 single point with band energies (4 atoms, 216 k-points, bands at 3 k-points): 18 s on 16 vCPUs (AMD EPYC).", "HSE06 single point, 3 runs: from 17 s (4 atoms, 216 k-points) to 48 min (32 atoms, 12 k-points, cell with vacuum) on 16 vCPUs (AMD EPYC), summing to 54 min.", "HSE06 single point (48 atoms, 9 k-points, cell with vacuum): 59 min on 32 vCPUs (AMD EPYC).", "Together these used 55 vCPU-hours.", "These runs were for 5 cuts of its faces together."]}}